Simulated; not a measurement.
{"formula": "Cs2Zn5(HPO4)6·4H2O", "space_group": "P-1", "property": "refractive index and optical absorption", "method": {"name": "r²SCAN+rVV10 by independent particles, moved to HSE06's gap, without excitons, local fields, phonons or spin–orbit coupling", "program": "dft", "known_error": "In our tests on 54 crystals with direct gaps over 1.2 eV, it missed the refractive index measured below the gap by 3% on average, while Abbe numbers were about a quarter too high, and absorption near the edge was often only half the measured."}, "notes": ["The onsets share the error of HSE06's gap. In our tests on 19 crystals other than halides to which it gave over 6 eV, HSE06 missed the measured gap, mostly an edge of absorption, by 0.65 eV on average, and was usually too narrow.", "The remaining notes are on the crystal's structure and ground state.", "The gap in r²SCAN+rVV10 is typically 20 to 30% too narrow, by our tests."], "caution": "The crystal's structure or ground state is in some doubt; see the notes after the results.", "structure": {"cell": {"a": 8.27, "b": 9.663, "c": 9.889, "alpha": 111.15, "beta": 111.89, "gamma": 97.14}, "sites": [["Cs", "2i", 0.4795, 0.9934, 0.7665], ["Zn", "1a", 0, 0, 0], ["Zn", "2i", 0.0508, 0.6631, 0.223], ["Zn", "2i", 0.4287, 0.3279, 0.5729], ["H", "2i", 0.0382, 0.8762, 0.5249], ["H", "2i", 0.1043, 0.8385, 0.786], ["H", "2i", 0.1477, 0.7603, 0.9029], ["H", "2i", 0.1283, 0.5504, 0.6457], ["H", "2i", 0.2108, 0.2684, 0.0509], ["H", "2i", 0.2416, 0.2695, 0.2166], ["H", "2i", 0.4171, 0.5645, 0.8956], ["P", "2i", 0.1271, 0.0139, 0.3649], ["P", "2i", 0.2262, 0.5487, 0.4628], ["P", "2i", 0.3163, 0.5633, 0.072], ["O", "2i", 0.0219, 0.898, 0.6267], ["O", "2i", 0.0388, 0.5251, 0.3272], ["O", "2i", 0.0701, 0.8637, 0.3798], ["O", "2i", 0.1244, 0.9781, 0.2027], ["O", "2i", 0.1526, 0.8599, 0.9004], ["O", "2i", 0.1831, 0.3991, 0.9638], ["O", "2i", 0.2243, 0.2023, 0.1077], ["O", "2i", 0.2217, 0.6124, 0.6319], ["O", "2i", 0.2378, 0.6821, 0.1538], ["O", "2i", 0.2674, 0.393, 0.424], ["O", "2i", 0.3117, 0.1146, 0.5101], ["O", "2i", 0.3696, 0.6313, 0.9658], ["O", "2i", 0.3702, 0.6781, 0.4823], ["O", "2i", 0.4892, 0.5528, 0.1961]], "relaxed_in": "r²SCAN+rVV10", "starting_structure": "a calculated one from the Materials Project"}, "values": {"refractive_index_at_long_wavelengths": 1.55, "electronic_permittivity": 2.39, "refractive_index_at_589_nm": 1.56, "refractive_index_at_589_nm_by_polarisation": {"nearly perpendicular to the bc plane": 1.55, "at 24° from b": 1.55, "along c": 1.57}, "birefringence_at_long_wavelengths": 0.023, "birefringence_at_589_nm": 0.023, "abbe_number": 79, "onset_of_direct_absorption_at_1_per_μm_eV": 7.21, "onset_above_band_gap_eV": 0.8, "onset_of_direct_absorption_at_10_per_μm_eV": 8.05, "direct_absorption_at_589_nm_per_μm": 0, "efficiency_of_an_ideal_solar_cell_0.5_μm_thick_by_direct_absorption_percent": 0.0}, "ground_state": {"method": "r²SCAN+rVV10", "program": "dft", "energy_above_hull_meV_per_atom": 4, "magnetic_order": "none"}, "notes_on_the_results": {"notes": ["Every transition is moved up by 1.43 eV, which makes the least direct gap 6.47 eV, as in HSE06. The band gap in HSE06 is 6.40 eV, and without phonons nothing is absorbed between the two.", "The transition across r²SCAN+rVV10's least direct gap, at Γ, is forbidden or nearly so: its Kane energy 2|p|²/m is under 0.01 eV. The first transition at that point whose mean Kane energy is 1 eV or more lies 1.12 eV higher.", "Direct absorption that is under 1 per μm, but can still matter in a thick piece, begins at the least direct gap of 6.47 eV.", "Some polarisation reaches 1 per μm at 7.07 eV, and at 7.32 eV all of them do, a spread of 0.25 eV. The first polarisation lies at 36° from b and the last at 26° from c, 89° apart.", "The remaining notes are on the crystal's structure and ground state.", "Learned potentials relaxed some other structures of this formula and put them higher, and DFT didn't calculate them, so one may still be lower."]}, "run_times": {"this_property": ["HSE06 single point with band energies (55 atoms, 8 k-points, bands at 6 k-points): 33 s on 32 vCPUs (AMD EPYC).", "r²SCAN+rVV10 single point with independent-particle optics (55 atoms, 36 k-points, 293 bands, k·p interpolation between the k-points): 94 s on 16 vCPUs (AMD EPYC).", "r²SCAN+rVV10 single point with independent-particle optics (55 atoms, 36 k-points, 1 k-point for the optics, 96 empty bands): 56 s on 16 vCPUs (AMD EPYC).", "Together these used 58 vCPU-minutes."]}}